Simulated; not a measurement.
{"formula": "La2MgAg4Al3", "space_group": "P-4m2", "property": "Bader charges", "method": {"name": "r²SCAN, with Bader's analysis of the density", "program": "our DFT code", "known_error": "In our tests on over 100 crystals, our DFT code's and VASP's mean charges of an element differed by 0.01 e in the median, and by about 0.3 e at most, in perchlorates, where our DFT code's match a calculation with all the electrons."}, "notes": ["Sites are numbered by element in the order of the structure's list, and are given only where an element's atoms differ by 0.05 e or more.", "A Bader charge is not an oxidation state: in a salt it's usually smaller, and in an alloy it also counts how the atoms share the space.", "Our own script averages the atoms' charges, and gives any maximum of the density on a bond between two like atoms of a non-metal or metalloid to those atoms.", "Electrons between the atoms, as in an electride, count as an atom's unless the density has a maximum there."], "caution": "The crystal's structure or ground state is in some doubt; see the notes after the results.", "values": {"mean_charges_e": {"La": 1.52, "Mg": 1.44, "Ag": -1.71, "Al": 0.79}, "charges_of_unlike_sites_e": {"Ag1": -1.3, "Ag2": -1.29, "Ag3": -2.12, "Al1": 0.59, "Al2": 0.89}, "mean_basin_volumes_Å3": {"La": 24.2, "Mg": 7.4, "Ag": 29.8, "Al": 14.9}}, "structure": {"cell": {"a": 4.554, "c": 10.593}, "sites": [["La", "2g", 0, 0.5, 0.2599], ["Mg", "1a", 0, 0, 0], ["Ag", "1c", 0.5, 0.5, 0.5], ["Ag", "1d", 0, 0, 0.5], ["Ag", "2g", 0, 0.5, 0.8675], ["Al", "1b", 0.5, 0.5, 0], ["Al", "2g", 0, 0.5, 0.628]], "relaxed_in": "r²SCAN", "starting_structure": "a calculated one from the Alexandria database"}, "ground_state": {"method": "r²SCAN", "program": "our DFT code", "energy_above_hull_meV_per_atom": 42, "magnetic_order": "ferromagnetic", "kind_of_order_is_decided_in_this_method": false}, "notes_on_the_results": {"notes": ["The remaining notes are on the crystal's structure and ground state.", "DFT often gives a metal weak moments that the real one lacks, so this one's may not be real."]}, "run_times": {"this_property": ["Our DFT code, r²SCAN single point with Bader charges (10 atoms, 384 k-points, spin-polarised): 1.8 min on 4 vCPUs (AMD EPYC)."]}}